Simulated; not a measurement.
{"formula": "CdCO3", "space_group": "R-3c", "property": "orbital make-up of the electronic states", "method": {"name": "r²SCAN, with Löwdin's projections of the states", "program": "our DFT code", "known_error": "In our tests on 61 crystals, our DFT code and VASP agreed within 0.05 eV on a centre and 1 point on a share nine times in ten, but another choice of orbitals often changes a share by 10 to 60% of itself, and typically moves a centre by 0.1 eV, or by 0.3 for an early metal's d and 0.7 for a metal's p."}, "notes": ["Our DFT code projects the states on free atoms' orbitals, made orthogonal by Löwdin's method, and our own script averages over energy, so counts and shares are approximate.", "A shell's centre is the mean energy of the middle 80% of its filled states, over all its element's atoms, and its marks are the means around their 10% and 90% points. Its count includes its share of the bonds, so a formally empty shell has one too.", "What a shell has below the lowest energy that is counted, as in the 2s bands of N, O and F, is left out, so its count can be short.", "In our tests against measurement (in arXiv:1505.05245 and arXiv:2007.11150), r²SCAN put the d states of Zn and Cd 1.6 to 3.2 eV too high.", "Energies are from the valence-band top, and states are counted down to −12 eV, or −17 for Cd 4d. A shell may have gaps between its marks, so its centre is a mean and needn't be a level. Weight in a distant band can pull a mark far out, and the centre too.", "The shares of the highest filled and the lowest empty state are means over any states that are degenerate with them. Those within 0.3 eV can differ, since a flatter band nearby can outweigh that state.", "The remaining notes are on the crystal's structure and ground state.", "The gap in r²SCAN is typically 20 to 30% too narrow, by our tests."], "caution": "Some of these results are doubtful; see the notes after them.", "structure": {"cell": {"a": 4.944, "c": 16.296}, "sites": [["Cd", "6b", 0, 0, 0], ["C", "6a", 0, 0, 0.25], ["O", "18e", 0.2601, 0, 0.25]], "relaxed_in": "r²SCAN", "starting_structure": "a measured one from the Crystallography Open Database"}, "values": {"filled_shells": {"Cd 4d": {"electrons_per_atom": 10.0, "centre_eV": -6.37, "lower_mark_eV": -7.6, "upper_mark_eV": -4.6}, "C 2p": {"electrons_per_atom": 1.4, "centre_eV": -6.33, "lower_mark_eV": -7.7, "upper_mark_eV": -4.5}, "O 2p": {"electrons_per_atom": 4.9, "centre_eV": -3.6, "lower_mark_eV": -8.0, "upper_mark_eV": -0.9}}, "shares_within_0.3_eV_of_the_valence_band_top_percent": {"O 2p": 93, "Cd 4d": 6, "the rest": 1}, "shares_within_0.3_eV_of_the_conduction_band_bottom_percent": {"O 2p": 3, "C 2p": 2, "the rest": 94}, "shares_of_the_highest_filled_state_percent": {"O 2p": 92, "Cd 4d": 7, "the rest": 1}, "shares_of_the_lowest_empty_state_percent": {"O 2p": 1, "the rest": 99}}, "ground_state": {"method": "r²SCAN", "program": "our DFT code", "energy_above_hull_meV_per_atom": 0, "magnetic_order": "none"}, "notes_on_the_results": {"notes": ["The rest of the states lies in shells that aren't named, such as most elements' outer s, or in no orbital, as between the atoms. At the conduction-band bottom it is so large that the named shells are a poor description. Most metals' empty p shells aren't projected on, so their neighbours' counts and shares take in part of that weight."]}, "run_times": {"this_property": ["Our DFT code, r²SCAN single point with density of states (10 atoms, 6×6×6 k-mesh, 14×14×14 k-mesh for the density of states): 9 s on 16 vCPUs (AMD EPYC)."]}}